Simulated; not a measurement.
{"formula": "Ag2CdZn3Ga2S8", "space_group": "P1", "property": "self-trapping of a carrier as a small polaron", "of": {"carrier": "hole"}, "method": {"name": "r²SCAN supercell at one k-point, searched from several distortions in PBEsol, with the carrier's self-interaction avoided by taking its energy from an orbital of the distorted, neutral cell and its forces from a run with a twentieth of it", "program": "VASP 6.6.1, with our DFT code for the permittivities", "known_error": "In 34 cases in oxides and halides, of which only three were free holes, it agreed with measurement on whether a carrier traps itself."}, "notes": ["Only a few of the crystal's bonds and sites were distorted, so a trap elsewhere isn't ruled out.", "The remaining notes are on the crystal's structure and ground state.", "r²SCAN puts Cu's and Ag's filled d levels too high, so such a compound's gap is typically 0.6 to 1.1 eV too narrow, and can close."], "structure": {"cell": {"a": 6.421, "b": 6.683, "c": 7.917, "alpha": 90.15, "beta": 90.03, "gamma": 89.86}, "sites": [["Ag", "1a", 0, 0, 0], ["Ag", "1a", 0.4882, 0.3203, 0.515], ["Cd", "1a", 0.9903, 0.4999, 0.2605], ["Zn", "1a", 0.4889, 0.8412, 0.2557], ["Zn", "1a", 0.4868, 0.833, 0.7584], ["Zn", "1a", 0.9888, 0.4995, 0.7581], ["Ga", "1a", 0.4896, 0.3445, 1.0032], ["Ga", "1a", 0.985, 0.9879, 0.5137], ["S", "1a", 0.3424, 0.9647, 0.5087], ["S", "1a", 0.3532, 0.5067, 0.775], ["S", "1a", 0.3851, 0.5047, 0.2431], ["S", "1a", 0.3915, 0.0129, 0.0058], ["S", "1a", 0.8438, 0.3524, 0.9934], ["S", "1a", 0.8523, 0.8547, 0.2726], ["S", "1a", 0.8528, 0.823, 0.7412], ["S", "1a", 0.8839, 0.3138, 0.5241]], "relaxed_in": "r²SCAN", "starting_structure": "a calculated one from the Materials Project"}, "values": {"trapping_energy_eV": 0.0}, "ground_state": {"method": "r²SCAN", "program": "our DFT code", "energy_above_hull_meV_per_atom": 8, "magnetic_order": "none"}, "notes_on_the_results": {"notes": ["The supercell has 64 atoms, and its images lie 12.2 Å apart. In that cell, at one mean-value k-point, away from Γ, VASP relaxed seven starting distortions with PBEsol, in which none bound the hole, and then the likeliest of them with r²SCAN. In r²SCAN, at that k-point, the undistorted cell's highest filled orbital is 60% on S, 29% on Ag and 7% on Zn, counting only what lies within spheres about the atoms.", "No self-trapped hole was found. From the likeliest starting structure it spread too far to count as localised in both functionals, even when the forces that it exerts on the atoms were artificially increased. So the trapping energy is given as 0. A large polaron, wider than the cell, isn't ruled out.", "A starting distortion around a single atom was calculated for S and Ag, and for no other element. A lower state may have been missed, since the starting structures covered two of the eight sites of S."]}, "run_times": {"this_property": ["Our DFT code, r²SCAN single point (16 atoms, 36 k-points): 23 s on 4 vCPUs (AMD EPYC).", "Our DFT code, r²SCAN DFPT Γ-point phonons, permittivity and Born charges with their ground state (16 atoms, 48 k-points, further k-points of its own for the field's response): 3.4 min on 16 vCPUs (AMD EPYC)."]}}